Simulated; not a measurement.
{"formula": "Pb4SeS3", "space_group": "R-3m", "property": "orbital make-up of the electronic states", "method": {"name": "r²SCAN+rVV10, with Löwdin's projections of the states", "program": "our DFT code", "known_error": "In our tests on 61 crystals, our DFT code and VASP agreed within 0.05 eV on a centre and 1 point on a share nine times in ten, but another choice of orbitals often changes a share by 10 to 60% of itself, and typically moves a centre by 0.1 eV, or by 0.3 for an early metal's d and 0.7 for a metal's p."}, "notes": ["Our DFT code projects the states on free atoms' orbitals, made orthogonal by Löwdin's method, and our own script averages over energy, so counts and shares are approximate.", "A shell's centre is the mean energy of the middle 80% of its filled states, over all its element's atoms, and its marks are the means around their 10% and 90% points. Its count includes its share of the bonds, so a formally empty shell has one too.", "Energies are from the valence-band top, and states are counted down to −17 eV. A shell may have gaps between its marks, so its centre is a mean and needn't be a level. Weight in a distant band can pull a mark far out, and the centre too.", "The shares of the highest filled and the lowest empty state are means over any states that are degenerate with them. Those within 0.3 eV can differ, since a flatter band nearby can outweigh that state.", "The rest of the states lies in shells that aren't named, such as most elements' outer s, or in no orbital, as between the atoms.", "These states are calculated without spin–orbit coupling, which would split Pb 6p and Se 4p, and could mix or swap the make-up of the band edges.", "The remaining notes are on the crystal's structure and ground state.", "The ground state's two gaps alone don't show whether spin–orbit coupling has inverted the bands.", "Without spin–orbit coupling, the gap in r²SCAN+rVV10 of a compound of Pb, Bi or Po can be far wider than the real one, as it is in PbTe and Bi₂Te₃.", "With spin–orbit coupling a gap in r²SCAN+rVV10 is usually too narrow, unless the bands are inverted, so it needn't be nearer the real one than the gap without."], "values": {"filled_shells": {"Pb 6s": {"electrons_per_atom": 1.9, "centre_eV": -7.49, "lower_mark_eV": -9.8, "upper_mark_eV": -1.6}, "Pb 6p": {"electrons_per_atom": 1.5, "centre_eV": null, "lower_mark_eV": null, "upper_mark_eV": -1.7}, "Se 4p": {"electrons_per_atom": 4.6, "centre_eV": -2.51, "lower_mark_eV": -5.8, "upper_mark_eV": -1.0}, "S 3p": {"electrons_per_atom": 4.7, "centre_eV": -2.76, "lower_mark_eV": -5.8, "upper_mark_eV": -1.1}}, "shares_within_0.3_eV_of_the_valence_band_top_percent": {"S 3p": 47, "Pb 6s": 25, "Se 4p": 17, "Pb 6p": 8, "the rest": 3}, "shares_within_0.3_eV_of_the_conduction_band_bottom_percent": {"Pb 6p": 69, "S 3p": 5, "Se 4p": 2, "Pb 6s": 2, "the rest": 23}, "shares_of_the_highest_filled_state_percent": {"S 3p": 49, "Pb 6s": 29, "Se 4p": 21, "Pb 6p": 1, "the rest": 2}, "shares_of_the_lowest_empty_state_percent": {"Pb 6p": 74, "the rest": 26}}, "structure": {"cell": {"a": 4.237, "c": 41.518}, "sites": [["Pb", "6c", 0, 0, 0.1258], ["Pb", "6c", 0, 0, 0.3773], ["Se", "3a", 0, 0, 0], ["S", "3b", 0, 0, 0.5], ["S", "6c", 0, 0, 0.2485]], "relaxed_in": "r²SCAN+rVV10", "starting_structure": "a calculated one from the Materials Project"}, "ground_state": {"method": "r²SCAN+rVV10", "program": "our DFT code", "energy_above_hull_meV_per_atom": 4, "magnetic_order": "none"}, "notes_on_the_results": {"notes": ["Part of Pb 6p lies far down, among the s bands, which pull its lower mark down to −12.9 eV, and can pull its centre too, which comes out at −4.48 eV, so neither is given as a value."]}, "run_times": {"this_property": ["Our DFT code, r²SCAN+rVV10 single point with density of states (8 atoms, 8×8×8 k-mesh, 15×15×15 k-mesh for the density of states): 45 s on 16 vCPUs (Intel Xeon)."]}}